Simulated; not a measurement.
{"material": "amorphous SiO₂/largely crystalline HfO₂ with an oxide layer of 75% Ca and 25% La", "family": "dipole layers between amorphous silica and largely crystalline hafnia", "design": {"dopant": "La", "codopant": "Ca", "share": 75}, "added_cations_1e14_per_cm2": {"Ca": 5.44, "La": 1.81}, "method": "Learned potentials made this structure. NEP89 quenched the two films, and PET-MAD relaxed them, and then, with every mass set to 25 u, melted the middle of the stack at 5000 K, held it at 3200 K for 4.5 ps, cooled it to 1400 K in 9 ps and then to 100 K, and relaxed it. r²SCAN at 500 eV (PAW, Γ point, dipole correction) then relaxed it for up to 12 steps, towards 0.12 eV/Å. Atoms tagged 0 stayed where the potentials put them, and those tagged 2 moved as one body. The undoped stacks' and crystalline oxides' values were calculated beforehand in the DFT code, with the same PAW files. A threshold shift is the vacuum step of a blank, which is the same stack with a layer of HfO₂, less this stack's.", "check_against_measurements": "This method missed its check: for six elements, differences between mean shifts were 0.32 V off, where 0.25 was allowed and predicting no change gives 0.44. That supports a large change's direction, and not its size. The other quantities are unchecked. No measured shift was compared for Ca.", "limits": "There is no silicon channel, gate metal or fixed charge, and the layer was put at the interface by hand. The potentials have no explicit long-range electrostatics. PET-MAD's energies favour large dipoles more than r²SCAN's do, so it probably exaggerates differences between layers. The slab's free faces can set its gap. The melt's height is fixed by an assumed volume for each oxide, which the added thickness mostly repeats.", "note": "This is one small glass. Its step scatters from glass to glass by 0.6 to 1.2 V, depending on the layer, so only the mean of many is a prediction. A state's shares are as the DFT code divides it among the atoms, and another division would give other shares.", "zero_of_the_shifts": "The blank only adds HfO₂ to HfO₂, which should shift nothing, yet its vacuum step lies 0.26 ± 0.05 V from that of the stack with no layer, for an unknown cause. So the zero of these shifts is unsure by about that much, and those from the blank were mostly more negative than the measured ones.", "threshold_shift_of_all_cells_V": {"mean": -0.811, "standard_error": 0.077, "cells": 128, "mean_from_the_stack_with_no_layer": -0.547}, "r2SCAN": {"vacuum_step_hafnia_less_silica_eV": -0.918, "slab_gap_eV": 4.123, "highest_filled_state_shares": {"Si": 0.02, "O": 0.94, "Hf": 0.0, "La": 0.02, "Ca": 0.02}, "lowest_empty_state_shares": {"Si": 0.01, "O": 0.11, "Hf": 0.01, "La": 0.84, "Ca": 0.03}, "threshold_shift_V": -0.043, "largest_force_left_eV_per_angstrom": 0.645, "dopants": {"Ca": {"effective_coordination_number": 5.02, "oxygen_bond_angstrom": 2.355, "share_of_its_oxygens_on_Si": 0.68, "share_of_its_oxygens_on_Hf": 0.4}, "La": {"effective_coordination_number": 4.6, "oxygen_bond_angstrom": 2.399, "share_of_its_oxygens_on_Si": 0.82, "share_of_its_oxygens_on_Hf": 0.18}}, "Si_O_Si_bridges": 39, "oxygens_on_one_Si": 18, "O_O_bonds": 0}, "structure_from_the_learned_potentials": {"cell_angstrom": [10.5, 10.5, 29.0], "elements": "Si O Si O O Si Si O Si O O O O Si O Si O O O O Si O Si O O Si Si Si O O O O Si O O Si O O O Si O O O Si O Si O O O O O O O Si Si O O O O O O O Si Si Si O Si O O Si O O Hf Hf Hf Hf Hf O O O Hf Hf O Hf Hf O O O O O O Hf O O O O O O Hf Hf O Hf O O O O O O Hf O O O Hf O Hf O Hf Hf O O O O O Hf O Hf O O O O O Hf Hf O Hf Hf O O O O O O O O O La O Ca Ca Ca O O Ca La O Ca O Ca O O O", "tags": "11110010100100000000010111100001010100101010001010110011000111111111001122212222211122112112121211111212111212122212112122121212122112212111212211111111111111111", "positions_angstrom": [[7.408, 4.861, 9.205], [5.116, 8.926, 14.341], [10.332, 2.428, 16.425], [0.475, 8.468, 13.041], [0.617, 8.298, 5.821], [5.634, 7.336, 8.502], [6.234, 5.818, 16.308], [6.863, 6.361, 8.951], [9.895, 8.948, 11.946], [8.092, 10.269, 7.898], [0.619, 5.64, 5.957], [5.039, 8.032, 9.839], [3.835, 1.949, 5.331], [0.667, 4.243, 6.787], [4.625, 6.351, 7.676], [8.202, 0.136, 6.303], [4.425, 3.103, 7.572], [7.179, 9.641, 5.491], [0.771, 4.534, 8.385], [8.822, 2.155, 8.532], [4.677, 1.736, 8.411], [6.505, 3.948, 10.203], [8.435, 2.931, 7.165], [2.441, 8.699, 9.69], [5.512, 2.803, 12.199], [3.94, 4.607, 14.647], [3.009, 1.04, 10.802], [1.352, 7.004, 6.417], [7.817, 1.752, 6.18], [5.42, 7.312, 5.33], [9.778, 3.491, 6.465], [10.463, 9.253, 10.434], [3.579, 0.453, 5.974], [8.102, 2.517, 12.05], [2.006, 3.444, 6.354], [3.755, 8.665, 10.626], [9.753, 10.49, 5.823], [1.272, 7.04, 8.051], [3.652, 7.797, 11.959], [5.799, 8.831, 5.896], [3.99, 10.236, 11.085], [2.869, 7.014, 5.868], [2.88, 1.858, 12.15], [7.788, 0.97, 8.946], [6.238, 1.427, 8.735], [0.658, 9.84, 6.319], [8.706, 5.185, 10.148], [2.009, 0.063, 5.764], [0.312, 6.506, 10.352], [0.725, 9.852, 7.928], [7.94, 0.462, 10.434], [9.274, 10.376, 12.497], [3.978, 0.544, 7.552], [3.627, 3.347, 6.177], [9.466, 6.16, 11.243], [1.673, 0.639, 10.011], [5.976, 8.555, 7.489], [4.214, 4.76, 5.578], [7.401, 4.099, 7.688], [4.351, 3.036, 14.605], [6.918, 5.076, 12.545], [3.865, 2.006, 9.785], [6.85, 3.611, 11.844], [1.313, 5.862, 9.223], [8.026, 0.851, 12.015], [3.628, 5.284, 13.174], [1.153, 9.693, 9.474], [10.053, 5.553, 12.605], [4.566, 9.791, 5.413], [4.319, 6.324, 6.073], [10.47, 3.822, 15.697], [2.586, 5.498, 10.12], [6.895, 4.34, 22.139], [9.482, 2.587, 23.237], [4.232, 9.589, 23.23], [2.261, 7.758, 18.094], [9.484, 9.586, 23.235], [8.335, 0.84, 23.663], [5.486, 6.088, 21.654], [2.764, 6.089, 21.85], [1.648, 4.34, 22.141], [5.301, 5.88, 19.587], [4.224, 0.768, 19.796], [0.218, 2.626, 19.591], [9.481, 6.086, 23.237], [5.526, 4.342, 23.614], [7.595, 4.982, 16.038], [1.269, 4.337, 20.015], [0.275, 7.842, 23.603], [1.395, 7.995, 19.995], [0.325, 1.163, 15.572], [1.648, 7.84, 22.133], [1.002, 2.423, 17.694], [8.334, 4.34, 23.665], [3.904, 9.231, 18.375], [0.275, 4.335, 23.611], [9.366, 8.009, 19.421], [1.49, 0.86, 19.932], [4.57, 9.021, 16.203], [2.865, 0.616, 18.304], [3.653, 0.324, 16.229], [6.897, 7.835, 22.135], [8.424, 6.106, 18.296], [2.761, 2.592, 21.853], [6.76, 0.717, 20.007], [5.204, 5.662, 15.065], [3.717, 6.58, 18.652], [0.237, 2.582, 21.655], [5.104, 2.622, 19.508], [8.016, 6.086, 21.843], [6.307, 7.774, 19.914], [5.482, 2.598, 21.654], [6.898, 0.84, 22.135], [2.761, 9.59, 21.842], [0.012, 9.673, 19.455], [5.524, 0.841, 23.602], [7.889, 0.844, 18.294], [5.502, 9.613, 19.561], [8.335, 7.832, 23.663], [9.356, 4.081, 19.312], [8.01, 2.591, 21.849], [3.085, 7.843, 23.66], [9.181, 9.874, 17.69], [4.232, 2.591, 23.24], [3.628, 2.449, 18.009], [1.646, 0.839, 22.136], [0.912, 6.251, 17.973], [3.085, 0.838, 23.661], [6.342, 7.424, 16.586], [0.234, 9.591, 21.65], [5.526, 7.84, 23.606], [8.204, 8.03, 17.554], [7.763, 4.151, 18.028], [3.084, 4.343, 23.67], [4.233, 6.09, 23.239], [10.196, 6.06, 19.496], [5.484, 9.585, 21.647], [6.556, 2.448, 18.075], [9.405, 0.987, 19.648], [4.124, 4.294, 19.876], [0.24, 6.085, 21.656], [2.918, 8.007, 16.175], [0.275, 0.835, 23.609], [8.008, 9.587, 21.853], [6.792, 0.334, 12.872], [5.566, 7.018, 13.005], [2.823, 4.672, 15.789], [0.195, 9.425, 15.405], [2.506, 2.387, 15.684], [1.751, 6.566, 12.326], [9.265, 7.722, 15.981], [8.818, 7.67, 11.632], [2.616, 4.543, 18.092], [4.809, 0.995, 13.475], [1.319, 9.654, 17.876], [9.481, 5.566, 14.817], [6.722, 4.311, 19.942], [3.802, 3.918, 11.218], [5.798, 5.108, 17.704], [6.581, 9.762, 17.784], [8.884, 2.367, 17.232]]}, "structure_after_r2SCAN": {"cell_angstrom": [10.5, 10.5, 29.0], "elements": "Si O Si O O Si Si O Si O O O O Si O Si O O O O Si O Si O O Si Si Si O O O O Si O O Si O O O Si O O O Si O Si O O O O O O O Si Si O O O O O O O Si Si Si O Si O O Si O O Hf Hf Hf Hf Hf O O O Hf Hf O Hf Hf O O O O O O Hf O O O O O O Hf Hf O Hf O O O O O O Hf O O O Hf O Hf O Hf Hf O O O O O Hf O Hf O O O O O Hf Hf O Hf Hf O O O O O O O O O La O Ca Ca Ca O O Ca La O Ca O Ca O O O", "tags": "11110010100100000000010111100001010100101010001010110011000111111111001122212222211122112112121211111212111212122212112122121212122112212111212211111111111111111", "positions_angstrom": [[7.407, 4.856, 9.186], [5.046, 8.737, 14.103], [10.049, 1.817, 15.993], [0.511, 8.325, 12.848], [0.617, 8.298, 5.821], [5.634, 7.336, 8.502], [5.994, 5.308, 15.911], [6.863, 6.361, 8.951], [9.889, 8.814, 11.813], [8.092, 10.269, 7.898], [0.619, 5.64, 5.957], [5.036, 8.011, 9.847], [3.835, 1.949, 5.331], [0.667, 4.243, 6.787], [4.625, 6.351, 7.676], [8.202, 0.136, 6.303], [4.425, 3.103, 7.572], [7.179, 9.641, 5.491], [0.771, 4.534, 8.385], [8.822, 2.155, 8.532], [4.677, 1.736, 8.411], [6.503, 3.982, 10.236], [8.435, 2.931, 7.165], [2.439, 8.666, 9.652], [5.546, 2.727, 12.174], [3.589, 4.336, 14.276], [2.97, 0.971, 10.793], [1.352, 7.004, 6.417], [7.817, 1.752, 6.18], [5.42, 7.312, 5.33], [9.778, 3.491, 6.465], [10.39, 9.16, 10.302], [3.579, 0.453, 5.974], [8.166, 2.416, 12.01], [2.006, 3.444, 6.354], [3.721, 8.6, 10.62], [9.753, 10.49, 5.823], [1.272, 7.04, 8.051], [3.587, 7.686, 11.906], [5.799, 8.831, 5.896], [3.956, 10.175, 11.085], [2.869, 7.014, 5.868], [2.729, 1.732, 12.163], [7.788, 0.97, 8.946], [6.238, 1.427, 8.735], [0.658, 9.84, 6.319], [8.764, 5.118, 10.031], [2.009, 0.063, 5.764], [0.411, 6.423, 10.345], [0.725, 9.852, 7.928], [7.889, 0.407, 10.415], [9.273, 10.22, 12.399], [3.978, 0.544, 7.552], [3.627, 3.347, 6.177], [9.533, 6.037, 11.15], [1.646, 0.572, 9.998], [5.976, 8.555, 7.489], [4.214, 4.76, 5.578], [7.401, 4.099, 7.688], [3.954, 2.782, 14.433], [7.132, 4.924, 12.634], [3.853, 1.943, 9.793], [6.909, 3.508, 11.869], [1.383, 5.844, 9.175], [8.045, 0.746, 12.001], [3.561, 5.015, 12.771], [1.137, 9.632, 9.449], [10.118, 5.314, 12.45], [4.566, 9.791, 5.413], [4.319, 6.324, 6.073], [10.206, 3.176, 15.175], [2.736, 5.488, 9.918], [6.534, 3.817, 21.662], [9.122, 2.064, 22.761], [3.872, 9.066, 22.754], [1.916, 7.272, 17.603], [9.124, 9.064, 22.758], [7.975, 0.318, 23.186], [5.125, 5.565, 21.178], [2.404, 5.566, 21.374], [1.288, 3.817, 21.665], [4.921, 5.402, 19.118], [3.841, 0.313, 19.26], [-0.135, 2.068, 19.142], [9.121, 5.563, 22.76], [5.166, 3.82, 23.137], [7.265, 4.357, 15.605], [0.914, 3.81, 19.513], [-0.085, 7.319, 23.127], [1.107, 7.492, 19.512], [0.059, 0.623, 15.057], [1.288, 7.318, 21.657], [0.665, 1.796, 17.272], [7.974, 3.817, 23.189], [3.468, 8.766, 17.927], [-0.085, 3.812, 23.135], [9.093, 7.448, 18.946], [1.128, 0.341, 19.482], [4.219, 8.687, 15.881], [2.467, 0.28, 17.731], [3.347, -0.054, 15.788], [6.537, 7.312, 21.659], [8.18, 5.532, 17.803], [2.401, 2.069, 21.377], [6.409, 0.163, 19.54], [4.837, 5.314, 14.796], [3.42, 6.091, 18.025], [-0.123, 2.059, 21.179], [4.727, 2.164, 19.047], [7.656, 5.563, 21.367], [5.913, 7.287, 19.426], [5.122, 2.075, 21.178], [6.538, 0.317, 21.659], [2.401, 9.068, 21.366], [-0.334, 9.163, 18.995], [5.164, 0.318, 23.126], [7.492, 0.306, 17.809], [5.079, 9.134, 19.089], [7.975, 7.31, 23.186], [8.999, 3.513, 18.88], [7.65, 2.069, 21.372], [2.725, 7.321, 23.184], [8.767, 9.322, 17.239], [3.872, 2.068, 22.764], [3.307, 2.063, 17.588], [1.286, 0.317, 21.66], [0.599, 5.725, 17.491], [2.724, 0.315, 23.185], [6.253, 6.906, 16.054], [-0.126, 9.068, 21.173], [5.165, 7.317, 23.13], [8.032, 7.427, 17.038], [7.431, 3.591, 17.607], [2.724, 3.82, 23.194], [3.873, 5.568, 22.763], [9.907, 5.479, 19.023], [5.124, 9.063, 21.171], [6.204, 1.931, 17.617], [9.033, 0.456, 19.161], [3.743, 3.845, 19.419], [-0.12, 5.562, 21.18], [2.527, 7.675, 15.664], [-0.085, 0.312, 23.133], [7.648, 9.064, 21.377], [6.838, 0.294, 12.917], [5.516, 6.845, 12.939], [2.189, 4.51, 15.05], [0.166, 8.883, 15.085], [1.58, 2.241, 14.154], [1.736, 6.399, 12.384], [9.151, 7.132, 15.524], [8.846, 7.513, 11.547], [2.261, 4.041, 17.476], [4.8, 0.859, 13.524], [0.926, 9.166, 17.397], [9.145, 5.002, 14.434], [6.358, 3.81, 19.481], [4.028, 3.952, 10.872], [5.519, 4.634, 17.293], [6.034, 9.364, 17.257], [8.571, 1.795, 16.74]]}, "run_times": ["melt and quench of 2 cells with the learned potential PET-MAD, 64 runs (161 atoms): 1,942 to 5,912 s each on 4 vCPUs (AMD EPYC, Intel Xeon).", "r²SCAN relaxation, 128 runs (161 atoms): 113 to 760 s each on 16 vCPUs (AMD EPYC, Intel Xeon).", "HSE06 single point, 4 runs (161 atoms): 579 to 783 s each on 16 vCPUs (AMD EPYC, Intel Xeon)."]}